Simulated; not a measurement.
{"material": "amorphous GeO₂ on Si₃Ge", "family": "amorphous insulators on silicon, germanium and other cubic channels", "design": {"channel": "Si3Ge", "host": "Ge", "guest": null, "share": 0.3, "nitrogen": 0}, "what": "one periodic stack of amorphous GeO₂ and Si₃Ge(001), with two interfaces", "formula": "Ge67O102Si64", "method": "A stack is periodic, with two abrupt interfaces on Si₃Ge(001), and has no native oxide, interlayer, hydrogen or fixed charge. The insulator has just enough extra anions to take the electrons of the faces' cut bonds. The channel is an unstrained, ordered cell of eight atoms, and not a random alloy. The insulator was melted and quenched between the faces by the learned potential PET-MAD, with every mass set to 25 u, under restraints that keep the channel whole, its back bonds free of anions, the anions apart and the film unpolarised. Then r²SCAN relaxed it for up to about eight steps at one k-point, with the channel's inner planes held, and lined up the two sides by the potentials at their atoms. The insulator's edges are medians over 6 cells of the glass alone, which PET-MAD quenched and r²SCAN relaxed. They are from PBE0 with 1/ε∞ of exact exchange, in one snapshot of PET-MAD's zero-point and 300 K vibrations. The channel's edges are HSE06's at r²SCAN's lattice, with the valence edge raised as spin–orbit coupling raises r²SCAN's. The code is our DFT code, but for the channel's lattice and spin–orbit shift and the glass's ε∞, which are VASP's.", "check_against_measurements": {"summary": "This method failed its check, against internal photoemission from one group on 12 channels and photoemission from seven groups on silicon. Between channels, a change in the insulator's conduction edge over the channel's valence edge was 0.68 eV off (root mean square), where 0.5 was allowed and predicting no change gives 0.70. A change of insulator was 0.69 eV off for electrons, against 0.64, and 0.87 for holes, against 0.92. Without silica, both were about twice as far off as predicting no change. Against internal photoemission, the conduction edges of insulators other than silica lay 0.5 eV too low on silicon, on average, and 0.5 eV too high on germanium. Barriers for holes were 0.7 eV too high on average, and Al₂O₃'s and HfO₂'s on silicon 0.9 to 2.3 eV too high. Nine of the alloy channels weren't compared, SiGe among them. The channel's gap, which the barrier for electrons subtracts, is unchecked, as are the density, the permittivity and the bonds.", "properties": {}}, "caveats": ["The potential feels no long-range field, and it sets where the ions near the interface end up, and so the interface's dipole. Melting eight pairs again in r²SCAN moved their mean barriers by up to 0.7 eV, and the standard errors leave that out.", "A stack has a gap if r²SCAN gives it over 0.3 eV at its one k-point. The others are averaged in, and the mean is unsound if they are the majority.", "By our own rule, a cell is partly crystallised if its cations' strongest Bragg peak is over half a perfect crystal's. Glassy ones have 0.15 to 0.4 of it, and some lie between.", "The hybrid's gaps of these glasses can miss those of real films by about 2 eV either way. Silica's is 9.9 eV against a measured 8.9 (Afanas'ev and Stesmans, 2000)."], "this_stack": {"electron_barrier_ev": 0.683, "hole_barrier_ev": 5.047, "r2scan_gap_at_one_k_point_ev": 0.111}, "mean_of_all_stacks": {"electron_barrier_ev": 1.039, "hole_barrier_ev": 4.691, "percent_with_a_gap": 50.0}, "partly_crystallised": false, "strongest_bragg_peak_of_the_cations": 0.215, "mean_atom_of_the_channel_faces": {"bonds_to_insulator_anions": 2.188, "bonds_to_insulator_cations": 0.0, "bonds_along_the_face": 0.125, "share_with_under_four_bonds": 0.0}, "largest_force_left_ev_angstrom": 0.111, "quench_ps": 14.7, "structure_from_learned_potential": {"lattice_angstrom": [[10.99, 0.0, 0.0], [0.0, 10.99, 0.0], [0.0, 0.0, 33.312]], "sites_fractional": [["Si", 0.0126, 0.9827, 0.4182], ["Si", 0.2915, 0.2948, 0.4106], ["Si", 0.0364, 0.5259, 0.4155], ["Si", 0.2439, 0.7308, 0.4198], ["Si", 0.5154, 0.0323, 0.4149], ["Si", 0.7262, 0.2248, 0.4101], ["Si", 0.4831, 0.5163, 0.4245], ["Si", 0.7212, 0.6941, 0.4176], ["Ge", 0.1314, 0.3812, 0.3714], ["Si", 0.3804, 0.1346, 0.3716], ["Ge", 0.1302, 0.8636, 0.374], ["Si", 0.3799, 0.6294, 0.3743], ["Ge", 0.6165, 0.3776, 0.3733], ["Si", 0.8825, 0.1158, 0.3753], ["Ge", 0.6233, 0.8664, 0.3796], ["Si", 0.8797, 0.6207, 0.3741], ["Si", 0.0, 0.2485, 0.3322], ["Ge", 0.2516, 0.0011, 0.3321], ["Si", 0.9981, 0.7477, 0.3312], ["Ge", 0.2559, 0.5074, 0.3297], ["Si", 0.5023, 0.2526, 0.329], ["Ge", 0.7508, 0.9943, 0.333], ["Si", 0.5009, 0.7526, 0.3321], ["Ge", 0.7525, 0.4962, 0.3312], ["Si", 0.1236, 0.1264, 0.2887], ["Si", 0.3764, 0.3736, 0.2887], ["Si", 0.1236, 0.6264, 0.2887], ["Si", 0.3764, 0.8736, 0.2887], ["Si", 0.6236, 0.1264, 0.2887], ["Si", 0.8764, 0.3736, 0.2887], ["Si", 0.6236, 0.6264, 0.2887], ["Si", 0.8764, 0.8736, 0.2887], ["Si", 0.9986, 0.0014, 0.2483], ["Si", 0.2514, 0.2486, 0.2483], ["Si", 0.9986, 0.5014, 0.2483], ["Si", 0.2514, 0.7486, 0.2483], ["Si", 0.4986, 0.0014, 0.2483], ["Si", 0.7514, 0.2486, 0.2483], ["Si", 0.4986, 0.5014, 0.2483], ["Si", 0.7514, 0.7486, 0.2483], ["Ge", 0.1236, 0.3736, 0.2071], ["Si", 0.3764, 0.1264, 0.2071], ["Ge", 0.1236, 0.8736, 0.2071], ["Si", 0.3764, 0.6264, 0.2071], ["Ge", 0.6236, 0.3736, 0.2071], ["Si", 0.8764, 0.1264, 0.2071], ["Ge", 0.6236, 0.8736, 0.2071], ["Si", 0.8764, 0.6264, 0.2071], ["Si", 0.9986, 0.2486, 0.165], ["Ge", 0.2514, 0.0014, 0.165], ["Si", 0.9986, 0.7486, 0.165], ["Ge", 0.2514, 0.5014, 0.165], ["Si", 0.4986, 0.2486, 0.165], ["Ge", 0.7514, 0.0014, 0.165], ["Si", 0.4986, 0.7486, 0.165], ["Ge", 0.7514, 0.5014, 0.165], ["Si", 0.1236, 0.1264, 0.1237], ["Si", 0.3764, 0.3736, 0.1237], ["Si", 0.1236, 0.6264, 0.1237], ["Si", 0.3764, 0.8736, 0.1237], ["Si", 0.6236, 0.1264, 0.1237], ["Si", 0.8764, 0.3736, 0.1237], ["Si", 0.6236, 0.6264, 0.1237], ["Si", 0.8764, 0.8736, 0.1237], ["Si", 0.0026, 0.9982, 0.0826], ["Si", 0.2464, 0.2537, 0.0834], ["Si", 0.9974, 0.5067, 0.0824], ["Si", 0.2511, 0.7475, 0.085], ["Si", 0.5012, 0.0047, 0.0851], ["Si", 0.75, 0.2428, 0.0827], ["Si", 0.4988, 0.5015, 0.0836], ["Si", 0.745, 0.7554, 0.0835], ["Ge", 0.1221, 0.3798, 0.0407], ["Si", 0.3811, 0.1339, 0.0463], ["Ge", 0.1177, 0.8593, 0.0418], ["Si", 0.3811, 0.6354, 0.0438], ["Ge", 0.6139, 0.3627, 0.044], ["Si", 0.8801, 0.124, 0.0407], ["Ge", 0.6356, 0.8972, 0.0424], ["Si", 0.8766, 0.6408, 0.0431], ["Si", 0.9763, 0.2768, 0.0004], ["Ge", 0.2729, 0.9855, 0.009], ["Si", 0.9484, 0.7799, 0.9917], ["Ge", 0.267, 0.4985, 0.9998], ["Si", 0.4666, 0.2721, 0.9991], ["Ge", 0.8424, 0.9875, 0.9828], ["Si", 0.4855, 0.7876, 0.0071], ["Ge", 0.7597, 0.4833, 0.0085], ["O", 0.8435, 0.0607, 0.9348], ["O", 0.0226, 0.4954, 0.5615], ["O", 0.9886, 0.9346, 0.6094], ["O", 0.8903, 0.1687, 0.615], ["O", 0.4451, 0.5503, 0.4717], ["O", 0.8137, 0.8759, 0.5226], ["Ge", 0.1235, 0.4216, 0.5956], ["Ge", 0.301, 0.2341, 0.5491], ["Ge", 0.6668, 0.4758, 0.913], ["O", 0.9354, 0.223, 0.8723], ["O", 0.1101, 0.7125, 0.5899], ["O", 0.177, 0.1999, 0.8248], ["O", 0.9969, 0.6848, 0.5055], ["Ge", 0.9072, 0.3374, 0.4782], ["O", 0.201, 0.7995, 0.921], ["O", 0.221, 0.5493, 0.9502], ["O", 0.8059, 0.4084, 0.6036], ["Ge", 0.2436, 0.0987, 0.9177], ["O", 0.0649, 0.6331, 0.881], ["Ge", 0.9272, 0.4325, 0.7658], ["O", 0.0979, 0.0656, 0.9011], ["O", 0.1078, 0.1261, 0.6564], ["Ge", 0.6411, 0.1304, 0.8341], ["O", 0.4029, 0.1496, 0.5787], ["O", 0.4409, 0.7443, 0.897], ["Ge", 0.9685, 0.0581, 0.6417], ["O", 0.2451, 0.5962, 0.5249], ["O", 0.0295, 0.0864, 0.7607], ["Ge", 0.6239, 0.6253, 0.5721], ["O", 0.1923, 0.6551, 0.6837], ["O", 0.0369, 0.3874, 0.6377], ["O", 0.8573, 0.3027, 0.6843], ["O", 0.3379, 0.8197, 0.8349], ["O", 0.6743, 0.498, 0.9641], ["O", 0.5602, 0.5044, 0.7669], ["O", 0.2437, 0.0913, 0.9695], ["Ge", 0.7219, 0.3261, 0.7103], ["O", 0.738, 0.7103, 0.7755], ["Ge", 0.3845, 0.5167, 0.5185], ["O", 0.318, 0.2367, 0.9021], ["O", 0.0027, 0.2193, 0.4931], ["O", 0.7845, 0.3678, 0.7564], ["Ge", 0.998, 0.7456, 0.8502], ["O", 0.9823, 0.4589, 0.4556], ["Ge", 0.4685, 0.0039, 0.5733], ["O", 0.2437, 0.9426, 0.614], ["Ge", 0.2225, 0.0193, 0.6607], ["O", 0.3626, 0.0702, 0.6777], ["O", 0.2963, 0.4851, 0.7654], ["O", 0.426, 0.5723, 0.6684], ["Ge", 0.1276, 0.6989, 0.5363], ["O", 0.6078, 0.0166, 0.5468], ["O", 0.3058, 0.7894, 0.4615], ["O", 0.5663, 0.8237, 0.4878], ["O", 0.1225, 0.0503, 0.4427], ["O", 0.6394, 0.6615, 0.7016], ["Ge", 0.1212, 0.874, 0.5882], ["O", 0.768, 0.5995, 0.5502], ["O", 0.9425, 0.8978, 0.4507], ["Ge", 0.6067, 0.6536, 0.7521], ["Ge", 0.1434, 0.1648, 0.4776], ["O", 0.8055, 0.824, 0.9827], ["Ge", 0.2753, 0.5356, 0.6621], ["O", 0.6617, 0.8766, 0.9158], ["O", 0.2268, 0.2768, 0.4541], ["O", 0.3725, 0.3799, 0.987], ["Ge", 0.2382, 0.3418, 0.8446], ["O", 0.3445, 0.9934, 0.8963], ["O", 0.2345, 0.1232, 0.5179], ["Ge", 0.8953, 0.3171, 0.6342], ["Ge", 0.1744, 0.1328, 0.7776], ["O", 0.2592, 0.2231, 0.7447], ["Ge", 0.4284, 0.4738, 0.7959], ["Ge", 0.7291, 0.8816, 0.8676], ["Ge", 0.6563, 0.8739, 0.5291], ["O", 0.5849, 0.9565, 0.7095], ["O", 0.1056, 0.8583, 0.8353], ["O", 0.616, 0.5934, 0.4251], ["Ge", 0.2174, 0.8585, 0.7977], ["O", 0.9261, 0.5693, 0.7376], ["O", 0.4378, 0.5885, 0.8339], ["Ge", 0.2496, 0.7847, 0.707], ["O", 0.3955, 0.8164, 0.6887], ["Ge", 0.8619, 0.475, 0.5595], ["Ge", 0.1276, 0.658, 0.9283], ["Ge", 0.644, 0.0628, 0.7435], ["Ge", 0.4819, 0.7377, 0.8237], ["O", 0.628, 0.1233, 0.4274], ["Ge", 0.5821, 0.7408, 0.9219], ["O", 0.4918, 0.7495, 0.7713], ["O", 0.7103, 0.272, 0.8295], ["O", 0.5684, 0.0801, 0.7904], ["O", 0.801, 0.4167, 0.8945], ["O", 0.0233, 0.2323, 0.9567], ["Ge", 0.2156, 0.3746, 0.7374], ["O", 0.8924, 0.0135, 0.6853], ["O", 0.4013, 0.3872, 0.4213], ["O", 0.534, 0.3957, 0.9001], ["O", 0.547, 0.7083, 0.9712], ["O", 0.6472, 0.5954, 0.6224], ["O", 0.655, 0.6256, 0.8955], ["O", 0.8292, 0.3751, 0.5211], ["O", 0.1766, 0.2832, 0.5775], ["O", 0.6333, 0.198, 0.7173], ["Ge", 0.9267, 0.9908, 0.736], ["O", 0.2273, 0.7536, 0.7592], ["O", 0.1606, 0.9131, 0.6954], ["O", 0.2623, 0.9987, 0.7811], ["O", 0.4322, 0.0075, 0.4552], ["O", 0.1397, 0.6264, 0.4313], ["O", 0.9974, 0.9233, 0.9841], ["O", 0.2477, 0.5079, 0.6113], ["O", 0.2397, 0.4011, 0.687], ["O", 0.3997, 0.3407, 0.8229], ["O", 0.1378, 0.8651, 0.5352], ["O", 0.8715, 0.8119, 0.8732], ["O", 0.543, 0.1378, 0.8757], ["Ge", 0.4153, 0.8811, 0.4869], ["O", 0.8719, 0.3764, 0.9928], ["O", 0.9242, 0.4243, 0.819], ["Ge", 0.8942, 0.7925, 0.4865], ["O", 0.789, 0.2857, 0.4492], ["O", 0.5113, 0.951, 0.622], ["Ge", 0.841, 0.3334, 0.8514], ["O", 0.3834, 0.9111, 0.5382], ["O", 0.754, 0.0266, 0.8498], ["O", 0.7851, 0.7073, 0.4615], ["O", 0.3855, 0.8817, 0.9884], ["O", 0.4924, 0.5528, 0.5555], ["O", 0.6099, 0.8162, 0.8394], ["Ge", 0.3195, 0.8414, 0.8899], ["Ge", 0.892, 0.7041, 0.7628], ["O", 0.0645, 0.363, 0.7541], ["O", 0.5145, 0.2084, 0.9576], ["O", 0.788, 0.0178, 0.7603], ["O", 0.6217, 0.4108, 0.6818], ["Ge", 0.4813, 0.2475, 0.9068], ["O", 0.0063, 0.682, 0.9609], ["O", 0.9619, 0.8367, 0.7459], ["Ge", 0.9671, 0.1453, 0.9159], ["Ge", 0.4703, 0.9512, 0.673], ["Ge", 0.5811, 0.556, 0.6669], ["O", 0.6109, 0.782, 0.5691], ["O", 0.365, 0.3596, 0.525], ["O", 0.9642, 0.6655, 0.8078]]}, "structure_after_r2scan": {"lattice_angstrom": [[10.99, 0.0, 0.0], [0.0, 10.99, 0.0], [0.0, 0.0, 33.312]], "sites_fractional": [["Si", 0.0093, 0.9913, 0.4157], ["Si", 0.3092, 0.2997, 0.4073], ["Si", 0.0355, 0.5305, 0.414], ["Si", 0.2371, 0.7401, 0.4169], ["Si", 0.5177, 0.0314, 0.414], ["Si", 0.7345, 0.2139, 0.4087], ["Si", 0.469, 0.5314, 0.425], ["Si", 0.7132, 0.6874, 0.4145], ["Ge", 0.1349, 0.3816, 0.373], ["Si", 0.3839, 0.1321, 0.3708], ["Ge", 0.1266, 0.8716, 0.3727], ["Si", 0.3717, 0.6386, 0.3733], ["Ge", 0.641, 0.3528, 0.3647], ["Si", 0.884, 0.1139, 0.3721], ["Ge", 0.6191, 0.8629, 0.3798], ["Si", 0.8798, 0.6229, 0.3739], ["Si", 0.0032, 0.2506, 0.3318], ["Ge", 0.2528, 0.003, 0.3309], ["Si", 0.9978, 0.7494, 0.3305], ["Ge", 0.2549, 0.5078, 0.3294], ["Si", 0.4977, 0.2483, 0.3268], ["Ge", 0.7481, 0.9906, 0.3323], ["Si", 0.5001, 0.7531, 0.3313], ["Ge", 0.7568, 0.5032, 0.3296], ["Si", 0.1236, 0.1264, 0.2887], ["Si", 0.3764, 0.3736, 0.2887], ["Si", 0.1236, 0.6264, 0.2887], ["Si", 0.3764, 0.8736, 0.2887], ["Si", 0.6236, 0.1264, 0.2887], ["Si", 0.8764, 0.3736, 0.2887], ["Si", 0.6236, 0.6264, 0.2887], ["Si", 0.8764, 0.8736, 0.2887], ["Si", 0.9986, 0.0014, 0.2483], ["Si", 0.2514, 0.2486, 0.2483], ["Si", 0.9986, 0.5014, 0.2483], ["Si", 0.2514, 0.7486, 0.2483], ["Si", 0.4986, 0.0014, 0.2483], ["Si", 0.7514, 0.2486, 0.2483], ["Si", 0.4986, 0.5014, 0.2483], ["Si", 0.7514, 0.7486, 0.2483], ["Ge", 0.1236, 0.3736, 0.2071], ["Si", 0.3764, 0.1264, 0.2071], ["Ge", 0.1236, 0.8736, 0.2071], ["Si", 0.3764, 0.6264, 0.2071], ["Ge", 0.6236, 0.3736, 0.2071], ["Si", 0.8764, 0.1264, 0.2071], ["Ge", 0.6236, 0.8736, 0.2071], ["Si", 0.8764, 0.6264, 0.2071], ["Si", 0.9986, 0.2486, 0.165], ["Ge", 0.2514, 0.0014, 0.165], ["Si", 0.9986, 0.7486, 0.165], ["Ge", 0.2514, 0.5014, 0.165], ["Si", 0.4986, 0.2486, 0.165], ["Ge", 0.7514, 0.0014, 0.165], ["Si", 0.4986, 0.7486, 0.165], ["Ge", 0.7514, 0.5014, 0.165], ["Si", 0.1236, 0.1264, 0.1237], ["Si", 0.3764, 0.3736, 0.1237], ["Si", 0.1236, 0.6264, 0.1237], ["Si", 0.3764, 0.8736, 0.1237], ["Si", 0.6236, 0.1264, 0.1237], ["Si", 0.8764, 0.3736, 0.1237], ["Si", 0.6236, 0.6264, 0.1237], ["Si", 0.8764, 0.8736, 0.1237], ["Si", 0.0039, 0.9974, 0.0822], ["Si", 0.2472, 0.2531, 0.0832], ["Si", 0.9968, 0.5068, 0.082], ["Si", 0.2505, 0.7474, 0.0846], ["Si", 0.5031, 0.0008, 0.0848], ["Si", 0.7498, 0.2428, 0.0815], ["Si", 0.5005, 0.5002, 0.0832], ["Si", 0.7442, 0.755, 0.0825], ["Ge", 0.1239, 0.3805, 0.0397], ["Si", 0.3829, 0.1329, 0.0464], ["Ge", 0.1197, 0.859, 0.0408], ["Si", 0.3822, 0.6346, 0.0434], ["Ge", 0.6179, 0.3668, 0.0412], ["Si", 0.8846, 0.1244, 0.0394], ["Ge", 0.6393, 0.9004, 0.0397], ["Si", 0.8785, 0.6419, 0.0414], ["Si", 0.9797, 0.277, 0.9995], ["Ge", 0.2757, 0.9853, 0.0089], ["Si", 0.9633, 0.7877, 0.9921], ["Ge", 0.2721, 0.4959, 0.9997], ["Si", 0.4681, 0.2705, 0.9996], ["Ge", 0.8551, 0.9924, 0.981], ["Si", 0.4845, 0.7877, 0.0073], ["Ge", 0.7681, 0.4849, 0.006], ["O", 0.8437, 0.0671, 0.9323], ["O", 0.9972, 0.4835, 0.5618], ["O", 0.97, 0.9267, 0.6057], ["O", 0.8686, 0.1529, 0.6117], ["O", 0.4288, 0.5502, 0.4716], ["O", 0.8034, 0.8877, 0.5171], ["Ge", 0.0928, 0.4093, 0.5971], ["Ge", 0.288, 0.2391, 0.5505], ["Ge", 0.6755, 0.4793, 0.9089], ["O", 0.9328, 0.2291, 0.872], ["O", 0.0935, 0.7104, 0.5853], ["O", 0.1615, 0.2075, 0.8197], ["O", 0.9848, 0.6915, 0.5011], ["Ge", 0.9086, 0.3456, 0.4758], ["O", 0.2055, 0.798, 0.92], ["O", 0.2288, 0.5474, 0.9489], ["O", 0.7743, 0.3882, 0.5993], ["Ge", 0.2462, 0.1003, 0.9173], ["O", 0.0712, 0.6308, 0.8808], ["Ge", 0.9278, 0.438, 0.7578], ["O", 0.1029, 0.078, 0.8967], ["O", 0.0858, 0.1181, 0.6533], ["Ge", 0.6442, 0.1252, 0.8336], ["O", 0.3947, 0.1551, 0.578], ["O", 0.4493, 0.7522, 0.89], ["Ge", 0.9478, 0.0455, 0.6396], ["O", 0.2291, 0.6026, 0.5196], ["O", 0.0213, 0.0921, 0.7539], ["Ge", 0.6151, 0.6331, 0.5715], ["O", 0.1915, 0.6531, 0.6826], ["O", 0.0009, 0.3715, 0.6379], ["O", 0.8039, 0.2696, 0.6794], ["O", 0.3331, 0.8193, 0.8334], ["O", 0.7017, 0.5152, 0.9581], ["O", 0.5378, 0.4971, 0.7622], ["O", 0.2503, 0.0912, 0.9682], ["Ge", 0.6913, 0.3367, 0.7091], ["O", 0.7291, 0.6931, 0.7701], ["Ge", 0.3693, 0.5253, 0.5197], ["O", 0.3261, 0.2348, 0.8997], ["O", 0.018, 0.2415, 0.4907], ["O", 0.7745, 0.4128, 0.7454], ["Ge", 0.994, 0.7401, 0.8522], ["O", 0.9795, 0.4721, 0.4553], ["Ge", 0.4573, 0.0088, 0.5717], ["O", 0.227, 0.9394, 0.612], ["Ge", 0.2035, 0.0155, 0.6587], ["O", 0.3427, 0.0731, 0.6738], ["O", 0.2759, 0.4792, 0.7651], ["O", 0.4144, 0.5799, 0.6468], ["Ge", 0.1136, 0.7043, 0.5322], ["O", 0.5964, 0.023, 0.5451], ["O", 0.2999, 0.7965, 0.4588], ["O", 0.5568, 0.8267, 0.4869], ["O", 0.1179, 0.0639, 0.4399], ["O", 0.6018, 0.6667, 0.6999], ["Ge", 0.1058, 0.8717, 0.5858], ["O", 0.749, 0.589, 0.5466], ["O", 0.9351, 0.9031, 0.4466], ["Ge", 0.5894, 0.6473, 0.7514], ["Ge", 0.1529, 0.178, 0.4738], ["O", 0.817, 0.831, 0.9835], ["Ge", 0.2676, 0.5357, 0.6579], ["O", 0.6597, 0.8741, 0.9149], ["O", 0.2557, 0.2795, 0.4526], ["O", 0.3768, 0.3781, 0.9841], ["Ge", 0.2352, 0.3333, 0.8466], ["O", 0.3429, 0.9966, 0.8923], ["O", 0.233, 0.1314, 0.516], ["Ge", 0.8596, 0.2992, 0.632], ["Ge", 0.1641, 0.1309, 0.7746], ["O", 0.2478, 0.2184, 0.7403], ["Ge", 0.4122, 0.4707, 0.7948], ["Ge", 0.7296, 0.8771, 0.8674], ["Ge", 0.6483, 0.8817, 0.5273], ["O", 0.5737, 0.9825, 0.7051], ["O", 0.096, 0.8513, 0.8326], ["O", 0.6139, 0.5731, 0.4211], ["Ge", 0.2126, 0.8553, 0.7974], ["O", 0.9473, 0.5853, 0.7374], ["O", 0.4288, 0.5835, 0.8325], ["Ge", 0.2418, 0.7847, 0.7065], ["O", 0.3869, 0.8225, 0.6881], ["Ge", 0.8379, 0.4623, 0.5577], ["Ge", 0.1322, 0.6561, 0.9292], ["Ge", 0.6237, 0.0779, 0.7441], ["Ge", 0.4816, 0.7343, 0.8277], ["O", 0.6322, 0.1205, 0.427], ["Ge", 0.5825, 0.7374, 0.922], ["O", 0.4839, 0.7448, 0.7739], ["O", 0.7195, 0.2608, 0.8217], ["O", 0.5582, 0.0724, 0.7922], ["O", 0.8005, 0.4402, 0.8799], ["O", 0.0315, 0.2341, 0.9554], ["Ge", 0.2081, 0.3707, 0.7331], ["O", 0.8805, 0.9901, 0.6831], ["O", 0.4319, 0.3883, 0.414], ["O", 0.5465, 0.3903, 0.8984], ["O", 0.5347, 0.7036, 0.9692], ["O", 0.6489, 0.6028, 0.6212], ["O", 0.6429, 0.6257, 0.8909], ["O", 0.8163, 0.369, 0.5166], ["O", 0.1588, 0.2763, 0.5785], ["O", 0.5963, 0.2264, 0.7284], ["Ge", 0.9112, 0.9944, 0.7348], ["O", 0.2197, 0.7523, 0.7578], ["O", 0.1466, 0.9065, 0.693], ["O", 0.2496, 0.996, 0.7785], ["O", 0.4294, 0.0134, 0.4536], ["O", 0.1374, 0.6328, 0.4289], ["O", 0.0076, 0.9294, 0.9751], ["O", 0.2108, 0.5054, 0.6101], ["O", 0.2584, 0.4004, 0.6845], ["O", 0.3895, 0.3358, 0.8207], ["O", 0.1273, 0.8692, 0.5327], ["O", 0.8735, 0.8131, 0.8758], ["O", 0.5541, 0.1384, 0.8762], ["Ge", 0.4073, 0.8876, 0.4852], ["O", 0.8743, 0.3734, 0.9883], ["O", 0.9357, 0.3994, 0.8087], ["Ge", 0.8818, 0.7989, 0.482], ["O", 0.8004, 0.2889, 0.4437], ["O", 0.4962, 0.9525, 0.6201], ["Ge", 0.8445, 0.3303, 0.8453], ["O", 0.3734, 0.9161, 0.5365], ["O", 0.7568, 0.0187, 0.8465], ["O", 0.7713, 0.7095, 0.459], ["O", 0.385, 0.8802, 0.9866], ["O", 0.4756, 0.577, 0.5545], ["O", 0.6197, 0.8117, 0.8348], ["Ge", 0.3196, 0.844, 0.8889], ["Ge", 0.8851, 0.7045, 0.765], ["O", 0.0487, 0.3629, 0.7352], ["O", 0.5187, 0.2056, 0.9579], ["O", 0.7753, 0.0462, 0.7553], ["O", 0.5956, 0.4158, 0.6769], ["Ge", 0.4886, 0.2457, 0.9079], ["O", 0.0111, 0.6835, 0.9604], ["O", 0.9435, 0.8459, 0.7515], ["Ge", 0.9704, 0.1491, 0.9153], ["Ge", 0.4555, 0.9589, 0.6711], ["Ge", 0.563, 0.5636, 0.6625], ["O", 0.615, 0.7898, 0.5683], ["O", 0.3506, 0.3705, 0.5293], ["O", 0.9388, 0.6597, 0.8119]]}, "definitions": "The barrier for holes is the channel's valence edge less the insulator's, and that for electrons is the insulator's conduction edge less the channel's. By our own rule, the glass's valence edge passes over one filled level for every 20 anions, which in oxides usually puts it 0.2 to 0.7 eV under the highest, and with nitrogen can put it further. Its conduction edge passes over up to as many empty levels that are spread over fewer than ten atoms.", "run_times": ["r²SCAN and HSE06 on the channel's crystal in our DFT code (8 atoms): 120 s on 16 vCPUs (Intel Xeon).", "melt, quench and vibrations of the glass with PET-MAD, 6 runs (114 atoms): 2,234 to 2,953 s each on 4 vCPUs (AMD EPYC).", "r²SCAN relaxation of the glass in our DFT code, 6 runs (114 atoms): 148 to 634 s each on 16 vCPUs (AMD EPYC, Intel Xeon).", "levels of the glass in our DFT code, once with HSE06 and twice with dielectric-dependent PBE0, 6 runs (114 atoms): 408 to 4,064 s each on 16 vCPUs (AMD EPYC, Intel Xeon).", "melt and quench of the insulator on the channel with PET-MAD, 10 runs (233 atoms): 774 to 1,993 s each on 16 vCPUs (AMD EPYC, Intel Xeon).", "r²SCAN relaxation of the stack in our DFT code, 10 runs (233 atoms): 230 to 455 s each on 16 vCPUs (AMD EPYC, Intel Xeon)."]}